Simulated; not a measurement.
{"material": "amorphous Zn₀.₆Y₀.₄O₁.₂ on AlGaAs₂", "family": "amorphous insulators on silicon, germanium and other cubic channels", "design": {"channel": "AlGaAs2", "host": "Zn", "guest": "Y", "share": 0.4, "nitrogen": 0}, "what": "one cell of amorphous Zn₀.₆Y₀.₄O₁.₂", "formula": "Y22Zn33O66", "method": "Quenched from the melt with the learned potential PET-MAD, which also gave the vibrations, and relaxed with its cell in r²SCAN (our DFT code). The gap with vibrations is from one snapshot, so its difference from the gap at rest is noisy. A gap is at Γ. It passes over one filled level for every 20 anions, and up to as many empty ones that are spread over fewer than ten atoms. The optical permittivity is from r²SCAN in VASP.", "check_against_measurements": {"summary": "This method failed its check, against internal photoemission from one group on 12 channels and photoemission from seven groups on silicon. Between channels, a change in the insulator's conduction edge over the channel's valence edge was 0.68 eV off (root mean square), where 0.5 was allowed and predicting no change gives 0.70. A change of insulator was 0.69 eV off for electrons, against 0.64, and 0.87 for holes, against 0.92. Without silica, both were about twice as far off as predicting no change. Against internal photoemission, the conduction edges of insulators other than silica lay 0.5 eV too low on silicon, on average, and 0.5 eV too high on germanium. Barriers for holes were 0.7 eV too high on average, and Al₂O₃'s and HfO₂'s on silicon 0.9 to 2.3 eV too high. Nine of the alloy channels weren't compared, SiGe among them. The channel's gap, which the barrier for electrons subtracts, is unchecked, as are the density, the permittivity and the bonds.", "properties": {}}, "caveats": ["By our own rule, a cell is partly crystallised if its cations' strongest Bragg peak is over half a perfect crystal's. Glassy ones have 0.15 to 0.4 of it, and some lie between.", "The hybrid's gaps of these glasses can miss those of real films by about 2 eV either way. Silica's is 9.9 eV against a measured 8.9 (Afanas'ev and Stesmans, 2000)."], "quench_ps": 14.4, "partly_crystallised": false, "density_g_cm3": 5.149, "optical_permittivity_zz": 3.795, "gap_ev": {"r2scan": 2.623, "hse06": 3.748, "dielectric_dependent_pbe0": 4.605, "dielectric_dependent_pbe0_with_vibrations": 4.485}, "cations": {"Y": {"anions_around": 6.091, "median_bond_angstrom": 2.284}, "Zn": {"anions_around": 4.0, "median_bond_angstrom": 1.98}}, "largest_force_left_ev_angstrom": 0.042, "structure_from_learned_potential": {"lattice_angstrom": [[11.933, 0.0, 0.0], [0.0, 11.933, 0.0], [0.0, 0.0, 11.933]], "sites_fractional": [["Zn", 0.1791, 0.7839, 0.8367], ["Y", 0.0121, 0.8424, 0.6437], ["Zn", 0.5256, 0.0595, 0.691], ["Y", 0.7049, 0.9034, 0.8855], ["Zn", 0.1234, 0.5209, 0.9475], ["O", 0.4192, 0.5476, 0.9212], ["O", 0.9762, 0.5117, 0.5714], ["O", 0.2161, 0.6491, 0.9127], ["Zn", 0.3478, 0.5039, 0.4675], ["Zn", 0.2281, 0.6947, 0.5777], ["O", 0.0095, 0.1003, 0.7512], ["Zn", 0.7468, 0.6504, 0.5272], ["O", 0.984, 0.8472, 0.2328], ["O", 0.2079, 0.9547, 0.2454], ["Zn", 0.6746, 0.3878, 0.0219], ["Y", 0.2688, 0.0433, 0.7218], ["O", 0.8281, 0.8598, 0.73], ["Y", 0.7349, 0.9022, 0.5789], ["O", 0.1611, 0.2318, 0.2027], ["Zn", 0.5592, 0.6285, 0.9186], ["O", 0.8902, 0.5992, 0.8172], ["O", 0.8763, 0.7619, 0.522], ["O", 0.8954, 0.292, 0.7022], ["Zn", 0.9011, 0.7603, 0.8397], ["O", 0.8124, 0.7732, 0.976], ["O", 0.7103, 0.5047, 0.6263], ["Zn", 0.0133, 0.0014, 0.8854], ["O", 0.1589, 0.2683, 0.6077], ["Zn", 0.9217, 0.9386, 0.3493], ["O", 0.1393, 0.9811, 0.6005], ["O", 0.0317, 0.8524, 0.8327], ["Zn", 0.7799, 0.0612, 0.1708], ["Zn", 0.2973, 0.3143, 0.8924], ["O", 0.3256, 0.0691, 0.4319], ["O", 0.668, 0.0197, 0.73], ["O", 0.3632, 0.6898, 0.6665], ["O", 0.364, 0.3808, 0.768], ["O", 0.3437, 0.8353, 0.0788], ["Y", 0.5917, 0.4453, 0.4838], ["Zn", 0.3233, 0.301, 0.6387], ["O", 0.9726, 0.2863, 0.4512], ["Zn", 0.8947, 0.1539, 0.0091], ["Zn", 0.4685, 0.7919, 0.7234], ["Y", 0.8241, 0.127, 0.7505], ["Zn", 0.4285, 0.948, 0.4989], ["Zn", 0.5983, 0.2843, 0.2286], ["Y", 0.8603, 0.5048, 0.2707], ["Y", 0.5093, 0.1142, 0.076], ["Zn", 0.3985, 0.394, 0.2817], ["O", 0.4272, 0.3586, 0.5155], ["O", 0.1133, 0.0134, 0.0133], ["Zn", 0.4245, 0.4243, 0.0294], ["O", 0.0289, 0.2459, 0.9691], ["Y", 0.6125, 0.9352, 0.2945], ["O", 0.2468, 0.4211, 0.3481], ["O", 0.7756, 0.9844, 0.3836], ["Zn", 0.0697, 0.9568, 0.1532], ["Y", 0.8422, 0.3826, 0.556], ["O", 0.5286, 0.692, 0.0718], ["O", 0.1147, 0.7692, 0.4847], ["O", 0.3661, 0.8312, 0.403], ["O", 0.2335, 0.5254, 0.5746], ["Y", 0.15, 0.4409, 0.1878], ["Y", 0.0689, 0.2805, 0.7887], ["O", 0.9325, 0.0884, 0.1604], ["Y", 0.5701, 0.5931, 0.2252], ["Y", 0.2991, 0.5493, 0.7686], ["O", 0.1221, 0.4576, 0.7967], ["O", 0.5737, 0.7717, 0.8404], ["O", 0.6778, 0.2691, 0.4926], ["O", 0.3251, 0.1151, 0.0577], ["Zn", 0.8383, 0.8101, 0.142], ["O", 0.4096, 0.1564, 0.6464], ["Zn", 0.5036, 0.8423, 0.0263], ["O", 0.7227, 0.9154, 0.1476], ["Zn", 0.2748, 0.9632, 0.9973], ["Y", 0.0045, 0.2023, 0.2823], ["O", 0.7609, 0.5226, 0.4198], ["Zn", 0.168, 0.1748, 0.0241], ["Zn", 0.7356, 0.1233, 0.4646], ["O", 0.4064, 0.5128, 0.1696], ["O", 0.5735, 0.4158, 0.3042], ["Y", 0.832, 0.5931, 0.0084], ["O", 0.4787, 0.5783, 0.4185], ["Y", 0.3283, 0.6499, 0.0595], ["Y", 0.1153, 0.4186, 0.4853], ["O", 0.5574, 0.9799, 0.9695], ["Y", 0.4713, 0.1861, 0.4651], ["O", 0.5349, 0.3078, 0.0559], ["Y", 0.1911, 0.9266, 0.4262], ["O", 0.2225, 0.1824, 0.8439], ["O", 0.029, 0.5547, 0.3452], ["O", 0.8492, 0.0698, 0.5783], ["O", 0.0377, 0.0466, 0.3958], ["Zn", 0.3561, 0.8698, 0.2382], ["O", 0.4222, 0.934, 0.6592], ["O", 0.2735, 0.9138, 0.8446], ["Zn", 0.9359, 0.3579, 0.0475], ["O", 0.7981, 0.2868, 0.0046], ["O", 0.5775, 0.0249, 0.478], ["O", 0.6241, 0.7599, 0.5521], ["O", 0.5823, 0.7603, 0.3019], ["Zn", 0.9921, 0.654, 0.4694], ["O", 0.2459, 0.4024, 0.0213], ["O", 0.1754, 0.6217, 0.1605], ["O", 0.9661, 0.3648, 0.2126], ["Y", 0.2992, 0.1183, 0.2473], ["O", 0.4363, 0.2347, 0.2844], ["O", 0.8436, 0.0366, 0.9132], ["Y", 0.027, 0.1341, 0.5617], ["O", 0.9949, 0.5054, 0.0366], ["Zn", 0.5021, 0.7347, 0.4451], ["O", 0.458, 0.9991, 0.2169], ["Zn", 0.7469, 0.534, 0.7715], ["O", 0.1109, 0.6981, 0.7005], ["Zn", 0.0446, 0.6859, 0.2224], ["Zn", 0.0197, 0.562, 0.7211], ["O", 0.6823, 0.5186, 0.9137], ["O", 0.7226, 0.5043, 0.1388], ["O", 0.8839, 0.6602, 0.1794], ["O", 0.6494, 0.138, 0.2078]]}, "structure_after_r2scan": {"lattice_angstrom": [[11.758, 0.111, -0.284], [0.111, 11.793, 0.157], [-0.284, 0.157, 12.033]], "sites_fractional": [["Zn", 0.1941, 0.7862, 0.819], ["Y", 0.9789, 0.8668, 0.6374], ["Zn", 0.5067, 0.0495, 0.7716], ["Y", 0.7111, 0.9152, 0.9086], ["Zn", 0.1139, 0.5127, 0.9476], ["O", 0.4097, 0.567, 0.926], ["O", 0.9782, 0.4934, 0.5696], ["O", 0.1966, 0.6501, 0.9122], ["Zn", 0.3432, 0.4986, 0.4694], ["Zn", 0.2103, 0.6914, 0.5775], ["O", 0.0279, 0.0792, 0.7426], ["Zn", 0.7501, 0.6943, 0.447], ["O", 0.9852, 0.8496, 0.228], ["O", 0.2137, 0.9726, 0.2431], ["Zn", 0.6618, 0.3875, 0.0215], ["Y", 0.2457, 0.0592, 0.7113], ["O", 0.815, 0.859, 0.7369], ["Y", 0.6692, 0.8959, 0.6182], ["O", 0.1641, 0.2321, 0.2039], ["Zn", 0.5551, 0.6385, 0.9331], ["O", 0.8801, 0.5927, 0.8196], ["O", 0.8881, 0.7853, 0.4747], ["O", 0.9131, 0.2625, 0.6768], ["Zn", 0.9059, 0.7539, 0.8383], ["O", 0.8264, 0.7762, 0.9764], ["O", 0.7051, 0.4439, 0.6449], ["Zn", 0.0253, 0.9902, 0.8855], ["O", 0.1688, 0.2496, 0.6144], ["Zn", 0.9239, 0.9091, 0.3672], ["O", 0.1366, 0.9683, 0.5886], ["O", 0.0405, 0.8439, 0.8184], ["Zn", 0.7888, 0.0605, 0.1806], ["Zn", 0.3205, 0.272, 0.9261], ["O", 0.3342, 0.0692, 0.4403], ["O", 0.6658, 0.036, 0.749], ["O", 0.3057, 0.7174, 0.709], ["O", 0.3528, 0.367, 0.801], ["O", 0.336, 0.8514, 0.0641], ["Y", 0.5922, 0.4626, 0.4943], ["Zn", 0.3437, 0.3001, 0.6621], ["O", 0.9774, 0.2828, 0.4421], ["Zn", 0.8848, 0.1583, 0.0001], ["Zn", 0.4253, 0.8135, 0.7608], ["Y", 0.8323, 0.1097, 0.7405], ["Zn", 0.437, 0.9451, 0.4968], ["Zn", 0.6237, 0.2708, 0.2958], ["Y", 0.8609, 0.5009, 0.2752], ["Y", 0.5243, 0.1336, 0.0707], ["Zn", 0.409, 0.3992, 0.2858], ["O", 0.4392, 0.358, 0.5397], ["O", 0.1217, 0.0159, 0.0136], ["Zn", 0.4078, 0.4348, 0.0287], ["O", 0.022, 0.2504, 0.9601], ["Y", 0.6187, 0.9274, 0.2857], ["O", 0.2525, 0.4142, 0.3537], ["O", 0.7865, 0.0008, 0.3367], ["Zn", 0.0695, 0.9616, 0.152], ["Y", 0.8416, 0.3763, 0.5477], ["O", 0.5236, 0.7092, 0.0827], ["O", 0.1417, 0.7541, 0.4416], ["O", 0.3932, 0.8416, 0.3793], ["O", 0.2414, 0.5211, 0.5856], ["Y", 0.1461, 0.4455, 0.1916], ["Y", 0.0761, 0.2767, 0.7862], ["O", 0.9396, 0.0917, 0.1455], ["Y", 0.5758, 0.5916, 0.2218], ["Y", 0.2861, 0.5384, 0.7835], ["O", 0.1105, 0.4591, 0.7953], ["O", 0.5597, 0.7922, 0.8622], ["O", 0.6791, 0.2522, 0.4669], ["O", 0.3315, 0.146, 0.0529], ["Zn", 0.8404, 0.8157, 0.1395], ["O", 0.4108, 0.1427, 0.6699], ["Zn", 0.4895, 0.856, 0.0033], ["O", 0.7122, 0.9255, 0.1174], ["Zn", 0.2815, 0.9926, 0.978], ["Y", 0.0063, 0.195, 0.279], ["O", 0.7634, 0.5264, 0.4248], ["Zn", 0.1528, 0.1831, 0.0429], ["Zn", 0.7445, 0.0992, 0.4562], ["O", 0.4061, 0.5177, 0.1695], ["O", 0.5796, 0.4222, 0.3151], ["Y", 0.8287, 0.5937, 0.0117], ["O", 0.4662, 0.582, 0.4174], ["Y", 0.3148, 0.6618, 0.0613], ["Y", 0.1191, 0.4106, 0.489], ["O", 0.5359, 0.0102, 0.9379], ["Y", 0.4826, 0.1825, 0.4933], ["O", 0.5159, 0.3134, 0.0233], ["Y", 0.1931, 0.9257, 0.4191], ["O", 0.22, 0.1676, 0.8496], ["O", 0.0323, 0.5462, 0.3517], ["O", 0.8509, 0.0349, 0.5746], ["O", 0.0332, 0.0392, 0.3933], ["Zn", 0.3548, 0.8834, 0.2202], ["O", 0.4807, 0.9165, 0.65], ["O", 0.3002, 0.9214, 0.8312], ["Zn", 0.931, 0.3581, 0.0453], ["O", 0.7915, 0.295, 0.9879], ["O", 0.5935, 0.01, 0.4655], ["O", 0.6322, 0.7314, 0.5516], ["O", 0.6341, 0.7449, 0.3196], ["Zn", 0.0057, 0.6546, 0.4784], ["O", 0.2361, 0.4045, 0.0277], ["O", 0.1745, 0.6278, 0.168], ["O", 0.9612, 0.3611, 0.2096], ["Y", 0.3174, 0.1286, 0.2526], ["O", 0.4514, 0.2376, 0.3145], ["O", 0.8593, 0.032, 0.9084], ["Y", 0.0219, 0.1323, 0.5552], ["O", 0.9937, 0.5064, 0.0445], ["Zn", 0.5082, 0.7339, 0.4394], ["O", 0.467, 0.0086, 0.2046], ["Zn", 0.7379, 0.5169, 0.7736], ["O", 0.0545, 0.6978, 0.6445], ["Zn", 0.0475, 0.6891, 0.2401], ["Zn", 0.9995, 0.561, 0.7157], ["O", 0.6741, 0.5276, 0.9144], ["O", 0.7184, 0.501, 0.1379], ["O", 0.8769, 0.6597, 0.1865], ["O", 0.6626, 0.1615, 0.1951]]}, "run_times": ["r²SCAN and HSE06 on the channel's crystal in our DFT code (8 atoms): 41 s on 16 vCPUs (AMD EPYC).", "melt, quench and vibrations of the glass with PET-MAD, 6 runs (121 atoms): 2,053 to 3,051 s each on 4 vCPUs (AMD EPYC).", "r²SCAN relaxation of the glass in our DFT code, 6 runs (121 atoms): 161 to 612 s each on 16 vCPUs (AMD EPYC).", "levels of the glass in our DFT code, once with HSE06 and twice with dielectric-dependent PBE0, 6 runs (121 atoms): 383 to 697 s each on 16 vCPUs (AMD EPYC, Intel Xeon).", "melt and quench of the insulator on the channel with PET-MAD, 10 runs (254 atoms): 945 to 2,934 s each on 16 vCPUs (AMD EPYC, Intel Xeon).", "r²SCAN relaxation of the stack in our DFT code, 10 runs (254 atoms): 302 to 843 s each on 16 vCPUs (Intel Xeon)."]}